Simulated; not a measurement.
{"formula": "K2As2Se3S", "space_group": "P1", "property": "electric field gradients and quadrupole couplings", "method": {"name": "r²SCAN+rVV10", "program": "dft", "known_error": "In our tests on 74 crystals, 83 quadrupole couplings of various elements lay typically 10% from the measured ones, and within 25% four times in five, though small ones can be far off."}, "notes": ["The gradients are for atoms at rest. Vzz is the tensor's principal value of largest size. A coupling is the size of eQVzz/h, for the isotope's tabulated quadrupole moment Q (Stone, IAEA, INDC(NDS)-0833, 2021). A site's number counts its element's sites in the structure's order.", "The remaining notes are on the crystal's structure and ground state.", "The gap in r²SCAN+rVV10 is typically 20 to 30% too narrow, by our tests."], "caution": "Some of these results are doubtful; see the notes after them.", "structure": {"cell": {"a": 6.261, "b": 6.508, "c": 6.777, "alpha": 114.98, "beta": 101.86, "gamma": 97.65}, "sites": [["K", "1a", 0, 0, 0], ["K", "1a", 0.3648, 0.7229, 0.4339], ["As", "1a", 0.6141, 0.4465, -0.039], ["As", "1a", 0.7888, 0.3263, 0.4605], ["Se", "1a", 0.4254, 0.2761, 0.5396], ["Se", "1a", 0.5134, 0.1013, -0.0042], ["Se", "1a", 0.9811, 0.4596, 0.9047], ["S", "1a", 0.8615, 0.6683, 0.4709]], "relaxed_in": "r²SCAN+rVV10", "starting_structure": "a calculated one from the Open Quantum Materials Database"}, "values": {"sites": {"K1": {"Vzz_1e21_V_per_m2": -1.19, "asymmetry": 0.95, "isotope": "39K", "quadrupole_coupling_size_MHz": 1.73, "highest_NQR_line_MHz": 0.987}, "K2": {"Vzz_1e21_V_per_m2": -1.42, "asymmetry": 0.74, "isotope": "39K", "quadrupole_coupling_size_MHz": 2.07, "highest_NQR_line_MHz": 1.13}, "As1": {"Vzz_1e21_V_per_m2": -15.3, "asymmetry": 0.61, "Vzz_axis": "at 53° to its shortest bond (to Se)", "isotope": "75As", "quadrupole_coupling_size_MHz": 115, "highest_NQR_line_MHz": 61.0}, "As2": {"Vzz_1e21_V_per_m2": -18.7, "asymmetry": 0.52, "Vzz_axis": "at 32° to its shortest bond (to S)", "isotope": "75As", "quadrupole_coupling_size_MHz": 141, "highest_NQR_line_MHz": 73.4}, "Se1": {"Vzz_1e21_V_per_m2": -38.2, "asymmetry": 0.35}, "Se2": {"Vzz_1e21_V_per_m2": 34.7, "asymmetry": 0.7}, "Se3": {"Vzz_1e21_V_per_m2": -33.6, "asymmetry": 0.92}, "S": {"Vzz_1e21_V_per_m2": 16.3, "asymmetry": 0.15, "isotope": "33S", "quadrupole_coupling_size_MHz": 27.4, "highest_NQR_line_MHz": 13.7}}}, "ground_state": {"method": "r²SCAN+rVV10", "program": "dft", "energy_above_hull_meV_per_atom": 27, "magnetic_order": "none"}, "notes_on_the_results": {"notes": ["By Löwdin's projections, As1's p orbital along the axis of Vzz holds 1.13 electrons, and the two across it 0.87 each on average; As2's p orbital along the axis of Vzz holds 1.07 electrons, and the two across it 0.87 each on average. These counts move charge from anions to cations, so they compare only between sites with like neighbours, and to about 0.03 electron. In our tests such counts followed large changes of a gradient, but not always those of about 10%.", "Where the asymmetry is near 1, Vzz's sign and axis say little.", "The remaining notes are on the crystal's structure and ground state.", "The crystal's relaxation moved far from the starting structure."]}, "run_times": {"this_property": ["r²SCAN+rVV10 single point with electric field gradients (8 atoms, 180 k-points): 29 s on 16 vCPUs (Intel Xeon).", "r²SCAN+rVV10 single point (8 atoms, 180 k-points): 37 s on 16 vCPUs (Intel Xeon).", "Together these used 18 vCPU-minutes."]}}